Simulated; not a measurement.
{"formula": "Ag2TcF6", "space_group": "P4_2/mnm", "property": "magnetic ordering temperature, exchange couplings and magnons", "method": {"name": "r²SCAN fit to collinear orders' energies, with a classical Monte Carlo", "program": "The DFT code and UppASD 6.0.2", "known_error": "On insulators in our tests, it came within a quarter of the measured ordering temperature for 8 of 17, and was mostly too high."}, "notes": ["These values belong to the calculated collinear order, which may well not be the real one, and another order would have others.", "The couplings are from the energies of collinear orders, with the relaxed crystal held. 10 runs were made, in cells of up to 36 atoms. The k-meshes have 18 to 36 points.", "The Curie–Weiss temperature is much rougher than an ordering temperature, and can have the wrong sign where couplings compete.", "A coupling's neighbours are the number of such pairs that an atom of its first site has, on average.", "With the same couplings, quantum spins S would have mean-field and Curie–Weiss temperatures (S + 1)/S times as large as these classical ones.", "The remaining notes are on the crystal's structure and ground state.", "r²SCAN can choose the wrong magnetic order, or give one to a crystal that really has none."], "caution": "The crystal's structure or ground state is in some doubt; see the notes after the results.", "values": {"curie_temperature_K": 2.2, "mean_field_temperature_K": 3.5, "curie_weiss_temperature_K": 3.5, "model_keeps_the_order": true, "magnon_bandwidth_meV": 1.3, "spin_wave_stiffness_meV_Å2": 2.3, "exchange_stiffness_pJ_per_m": 0.02, "mean_spins_with_what_they_induce_μB": {"Tc": 3.0}, "chief_couplings": [{"pair": "Tc–Tc", "distance_Å": 5.22, "neighbours": 4, "J_meV": 0.23}, {"pair": "Tc–Tc", "distance_Å": 6.43, "neighbours": 8, "J_meV": 0.02}, {"pair": "Tc–Tc", "distance_Å": 7.39, "neighbours": 2, "J_meV": -0.09}]}, "structure": {"cell": {"a": 5.224, "c": 10.52}, "sites": [["Ag", "4e", 0, 0, 0.3385], ["Tc", "2a", 0, 0, 0], ["F", "4f", 0.263, 0.263, 0], ["F", "8j", 0.3209, 0.3209, 0.3639]], "relaxed_in": "r²SCAN", "starting_structure": "a calculated one from the Open Quantum Materials Database"}, "ground_state": {"method": "r²SCAN", "program": "dft", "energy_above_hull_meV_per_atom": 0, "magnetic_order": "ferromagnetic", "kind_of_order_is_decided_in_this_method": false}, "notes_on_the_results": {"notes": ["They are fitted to E = −Σ J e·e over pairs of unit vectors, so a positive J favours parallel spins. There are 3 couplings, out to 7.4 Å, which take in those of longer bonds. The fit has no separate term for one bond within that reach, at 7.39 Å, so its coupling is either missing or taken in by others. The fit misses the energies by 0.00 meV per spin, where those energies span 1.0 meV per spin.", "All of one atom's couplings add up to: Tc +0.91 meV.", "In the model this order is stable against every small turn, so no spiral, canting or other order lies lower.", "The magnons are from linear spin-wave theory without anisotropy. Their stiffness is the geometric mean of three principal values that run from 1.5 to 2.9 meV Å².", "The remaining notes are on the crystal's structure and ground state.", "The magnetic order is undecided, since the lowest states are too close to rank with confidence.", "The gap depends on the order: in r²SCAN and on the same k-points, another state, with opposed spins and no net moment, has a gap that is 0.14 eV wider.", "Without a U, the gap in r²SCAN of a compound with moments on an open d shell can be several times too narrow."]}, "run_times": {"this_property": ["r²SCAN single point, 4 runs (spin-polarised): from 31 s (18 atoms, 36 k-points) to 64 s (36 atoms, 18 k-points) on 4 vCPUs (Intel Xeon), summing to 3.1 min.", "r²SCAN single point, 6 runs (36 atoms, spin-polarised): from 13 s (3×3×3 k-mesh) to 29 s (24 k-points) on 16 vCPUs, summing to 1.9 min.", "UppASD, classical Heisenberg Monte Carlo temperature scan with the model's ground state and spin waves (2 spins and 14 couplings per cell, supercells of some thousands of spins): 27 s on 16 vCPUs (AMD EPYC).", "Together these used 49 vCPU-minutes."]}}